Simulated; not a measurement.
{"formula": "Ti8PdSn2", "space_group": "C2/m", "property": "altermagnetism and spin splitting", "method": {"name": "r²SCAN", "program": "dft", "known_error": "Its classing of a given order agreed with a second analysis for all 137 antiferromagnets in our tests, so it is as sure as the calculated order and structure."}, "notes": ["The values leave out spin–orbit coupling.", "The remaining notes are on the crystal's structure and ground state.", "r²SCAN can give a metal moments that are too large, or that the real one lacks, and can choose the wrong order."], "caution": "The crystal's structure or ground state is in some doubt; see the notes after the results.", "values": {"is_altermagnet": false, "largest_spin_moment_within_a_sphere_μB": 0.84}, "structure": {"cell": {"a": 15.427, "b": 4.663, "c": 5.407, "beta": 91.94}, "sites": [["Ti", "4i", 0.0852, 0, 0.5596], ["Ti", "4i", 0.1654, 0, 0.119], ["Ti", "4i", 0.2672, 0, 0.6602], ["Ti", "4i", 0.4559, 0, 0.7196], ["Pd", "2a", 0, 0, 0], ["Sn", "4i", 0.3511, 0, 0.19]], "relaxed_in": "r²SCAN", "starting_structure": "a calculated one from the Alexandria database"}, "ground_state": {"method": "r²SCAN", "program": "dft", "energy_above_hull_meV_per_atom": 64, "magnetic_order": "antiferromagnetic"}, "notes_on_the_results": {"notes": ["In the calculated order, spins are opposed in all of the Ti1–Ti1 pairs at 2.69 Å and in all of the Ti1–Ti2 pairs at 2.72 Å. An element's sites are numbered as they come in the structure. The real crystal's pattern can be another.", "It isn't an altermagnet, since an inversion takes one spin's atoms to the other's, which makes the two spins' bands the same at every k-point. None of the orders that were searched is one.", "The remaining notes are on the crystal's structure and ground state.", "Against the structure on which the magnetic orders were first compared, the lowest one's relaxation strains the crystal by up to 1.4% and shifts atoms by up to 0.06 Å."]}}